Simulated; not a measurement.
{"formula": "Ca2Pt2In", "space_group": "C2/c", "property": "orbital make-up of the electronic states", "method": {"name": "r²SCAN, with Löwdin's projections of the states", "program": "our DFT code", "known_error": "In our tests on 61 crystals, our DFT code and VASP agreed within 0.05 eV on a centre and 1 point on a share nine times in ten, but another choice of orbitals often changes a share by 10 to 60% of itself, and typically moves a centre by 0.1 eV, or by 0.3 for an early metal's d and 0.7 for a metal's p."}, "notes": ["Our DFT code projects the states on free atoms' orbitals, made orthogonal by Löwdin's method, and our own script averages over energy, so counts and shares are approximate.", "A shell's centre is the mean energy of the middle 80% of its filled states, over all its element's atoms, and its marks are the means around their 10% and 90% points. Its count includes its share of the bonds, so a formally empty shell has one too.", "Energies are from the Fermi level, and states are counted down to −12 eV, or −17 for In 5s and In 5p. A shell may have gaps between its marks, so its centre is a mean and needn't be a level. Weight in a distant band can pull a mark far out, and the centre too.", "Densities of states are of both spins, and are converged to about 5%, except beside narrow peaks and in dips. Those at the Fermi level are averaged over about 0.1 eV, so beside a steep edge they take in its tail.", "The rest of the states lies in shells that aren't named, such as most elements' outer s, or in no orbital, as between the atoms. Most metals' empty p shells aren't projected on, so their neighbours' counts and shares take in part of that weight.", "The empty d shell of Ca is projected on for the shares, and not for the counts.", "The d shell of Ca is wide enough to take in part of the neighbours' states, so its weight at the Fermi level can be too high.", "These states are calculated without spin–orbit coupling, which would split In 5p and Pt 5d."], "values": {"filled_shells": {"Pt 5d": {"electrons_per_atom": 9.3, "centre_eV": -3.15, "lower_mark_eV": -4.4, "upper_mark_eV": -1.8}, "In 5s": {"electrons_per_atom": 1.5, "centre_eV": -5.78, "lower_mark_eV": -7.7, "upper_mark_eV": -1.3}, "In 5p": {"electrons_per_atom": 2.6, "centre_eV": -2.63, "lower_mark_eV": -5.1, "upper_mark_eV": -0.3}}, "states_at_the_fermi_level_per_eV_per_atom": 0.32, "mean_states_per_eV_per_atom_in_ranges_from_the_fermi_level": {"−1.5 to 0 eV": 0.38, "−0.3 to 0 eV": 0.38, "0 to 0.3 eV": 0.27, "0 to 1.5 eV": 0.47}, "shares_at_the_fermi_level_percent": {"In 5p": 40, "Ca 3d": 22, "Pt 5d": 18, "In 5s": 2, "the rest": 18}, "states_at_the_fermi_level_per_eV_per_atom_of_its_element": {"Ca 3d": 0.18, "Pt 5d": 0.15, "In 5s": 0.03, "In 5p": 0.63}}, "structure": {"cell": {"a": 10.112, "b": 5.687, "c": 8.136, "beta": 104.57}, "sites": [["Ca", "8f", 0.1488, 0.1483, 0.1488], ["Pt", "8f", 0.1364, 0.3606, 0.503], ["In", "4e", 0, 0.6512, 0.25]], "relaxed_in": "r²SCAN", "starting_structure": "a calculated one from the Materials Project"}, "ground_state": {"method": "r²SCAN", "program": "our DFT code", "energy_above_hull_meV_per_atom": 0, "magnetic_order": "none"}, "notes_on_the_results": {"notes": ["Within 1.5 eV of the Fermi level the density of states, per eV and atom and averaged over about 0.1 eV, is highest (0.57) at +0.65 eV. Within 1.5 eV of the Fermi level it is lowest (0.25) at +0.15 eV."]}, "run_times": {"this_property": ["Our DFT code, r²SCAN single point with density of states, 2 runs (10 atoms, 245 k-points, 1,764-point k-mesh for the density of states): 48 to 59 s each on 16 vCPUs.", "Of these, the runs added for the analysis of the shells used 16 vCPU-minutes.", "Of these, the runs added for the analysis of the Fermi level used 13 vCPU-minutes."]}}